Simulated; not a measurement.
{"formula": "RbAuSe", "space_group": "Cmcm", "property": "point defect", "of": {"defect": "interstitial Se"}, "method": {"name": "r²SCAN+rVV10 supercell at one k-point, searched from several starting structures in PBEsol, corrected for its size, and set against HSE06's band edges", "program": "VASP 6.6.1, with our DFT code for the band edges and the permittivity, and pydefect 0.10.1 for the correction"}, "notes": ["Charges from +2 to −2 were calculated, in a supercell of 48 atoms whose images lie 12.6 Å apart. There, at one mean-value k-point, away from Γ, VASP relaxed 16 defect structures with PBEsol, and then, with r²SCAN+rVV10, the best at each charge that the defect held. A relaxation stops, often at its first step in the second functional, once it is predicted to gain under 4 meV more in the first or 8 meV in the second, and that gain is counted. One that runs out of steps may have up to 50 meV left. The size correction (after Kumagai and Oba) uses a static permittivity of 5.3 to 9.5 by axis.", "Each charge's spin was chosen at a k-point that splits degenerate levels, and in PBEsol unless another came close there, so a higher one may be the true one. Only its likeliest places were calculated, so a lower one may have been missed. Only the nearest neighbours are listed, so longer bonds may be left out.", "The remaining notes are on the crystal's structure and ground state.", "The gap in r²SCAN+rVV10 is typically 20 to 30% too narrow, by our tests.", "With spin–orbit coupling a gap in r²SCAN+rVV10 is usually too narrow, so it needn't be nearer the real one than the gap without."], "caution": "Some of these results are doubtful; see the notes after them.", "structure": {"cell": {"a": 6.719, "b": 8.348, "c": 6.688}, "sites": [["Rb", "4c", 0, 0.3686, 0.25], ["Au", "4a", 0, 0, 0], ["Se", "4c", 0, 0.788, 0.25]], "relaxed_in": "r²SCAN+rVV10", "starting_structure": "a measured one from the Crystallography Open Database"}, "values": {"stable_charges": null, "transition_levels": null, "formation_energy_with_fermi_level_at_valence_band_top_eV": null, "formation_energy_with_fermi_level_in_mid_gap_eV": null}, "ground_state": {"method": "r²SCAN+rVV10", "program": "our DFT code", "energy_above_hull_meV_per_atom": 0, "magnetic_order": "none"}, "notes_on_the_results": {"notes": ["The band edges are HSE06's, by our DFT code, 2.7 eV apart. Aligned by the mean electrostatic potential, HSE06's valence-band top lies 0.37 eV below r²SCAN+rVV10's, and its conduction-band bottom 0.19 eV above r²SCAN+rVV10's, whose gap is 2.10 eV with the supercell's settings. These values leave out spin–orbit coupling, which narrows the ground state's gap by 0.10 eV. Unless it is said below, a deep level stays put while those edges move, so its depth changes by that edge's shift.", "The defect's levels aren't settled, since at a charge of −2 the whole cell rearranged. Started from the same rearrangement, the perfect supercell gains nothing that matters in PBEsol, so the rearrangement is the defect's own, and reaches too far for this cell.", "The study goes on without counting those runs of the defect, so none of the numbers below is settled. That leaves no calculated state at a charge of −2, though one there may be stable. It may lie far lower, so any formation energy below may be far too high, and any charge beyond those that were calculated is a guess. As the Fermi level rises through the gap, the defect's charge goes from 0 to −1. (0/−1) lies 2.48 eV above the valence-band top and 0.18 eV below the conduction-band bottom.", "At a charge of −1, with one unpaired electron and 75% of the atoms' spin on two Se, it has 2 Au at 2.39 to 3.14 Å, 1 Se at 2.81 Å and 3 Rb at 3.16 to 3.41 Å, and one Se atom has moved 1.5 Å away from it. At a charge of 0, it has 1 Se at 2.39 Å and 1 Au at 2.41 Å, and one Se atom has moved 1.3 Å away from it.", "Formation energy, not settled: 1.08 eV with the Fermi level in mid-gap (1.08 eV at the valence-band top and 0.91 eV at the conduction-band bottom), under the conditions of growth that favour the defect most, with a chemical potential, counted from the element at 0 K, of −0.32 eV for Se, in equilibrium with solid RbAuSe₂ (structure by analogy). Under the conditions that favour it least, it costs 0.52 eV more.", "At a charge of −1 the defect can capture a hole from the valence-band top, which frees 2.48 eV. Its luminescence isn't settled, since its levels aren't, so these numbers are only for information. The atoms then move, by 8.6 amu^½ Å in mass-weighted distance, and give 0.76 eV to phonons, so the emission peaks at 1.72 eV. Of that relaxation, 0.12 eV is the correction for the cell's size, mostly for the ions' polarisation beyond it. The motion and its forces are only those within the cell. By the forces that set off that motion, the phonons' mean energy is 16 meV, and so the Huang–Rhys factor is 48. That makes the band 0.26 eV wide at half its height in the cold, and 0.47 eV at 300 K. The two states' parabolas cross 0.98 eV up, which is the classical barrier to capture without light. Any error in HSE06's gap passes into these energies.", "At a charge of −2 at least one starting structure didn't settle, or rearranged the whole cell, and is left out.", "These further numbers aren't settled. A state at a charge of −2 isn't counted, since the whole cell rearranged. If it is counted, then by r²SCAN+rVV10's own states, at +2, +1, 0, −1 and −2, (−1/−2) lies 0.14 eV below the conduction-band bottom."], "on_the_method": {"known_error": "This sort of defect wasn't checked systematically, but donors' levels deeper than 0.1 eV were 0.4 eV from measured ones on average, and anion vacancies' 0.6 eV; formation energies were 0.5 eV off for Schottky and Frenkel pairs, nearly all in halides, and a like calculation of neutral oxygen vacancies was 0.8 eV off."}}, "run_times": {"this_property": ["Our DFT code, r²SCAN single point, 2 runs (6 atoms): 6 s (60 k-points) and 6 s (192 k-points) on 4 vCPUs (AMD EPYC).", "Our DFT code, r²SCAN single point with band energies, 4 runs (6 atoms, 60 k-points): from 6 s to 8 s (both of those: bands at 16 k-points) on 4 vCPUs (AMD EPYC), summing to 29 s.", "Our DFT code, HSE06 single point with band energies (6 atoms, 64 k-points, bands at 3 k-points): 50 s on 16 vCPUs (AMD EPYC).", "Our DFT code, r²SCAN single point with band energies (6 atoms, 108 k-points, bands at 4 k-points): 8 s on 4 vCPUs (AMD EPYC).", "Our DFT code, r²SCAN DFPT Γ-point phonons, permittivity and Born charges with their ground state (6 atoms, 72 k-points, further k-points of its own for the field's response): 24 s on 16 vCPUs (AMD EPYC).", "pydefect, finite-size charge corrections, 16 runs: 2 to 3 s each on 4 vCPUs, summing to 40 s.", "Its runs, timed or not, include those on the perfect crystal, and any on an element, but not those behind its hull of competing phases."]}}